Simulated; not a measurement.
{"series": "A molecule parts over two of the surface's atoms (the proton's relay: none; the surface: bare hexagonal La₂O₃(0001); the atoms to which its halves are drawn: La and O)", "what_changes": "the etchant", "about": "These values are gathered from the members' own records, and the series may have further members that aren't given here. A pair of members is compared in the methods that have both. The methods disagree on it if two put it in opposite orders, each by more than any stated margin, and it's otherwise too close to tell if one is within that margin. Signs are counted likewise. A percentage is null where the mean size is within the margin. Agreement between methods doesn't show that they're right.", "quantities": [{"quantity": "the largest rise on the whole way from the reactants to the products, any desorption included, in eV", "methods_and_checks": ["Plane-wave PAW DFT on slabs in VASP 6.6.1, with no zero-point terms. A learned potential proposed the structures, r²SCAN+rVV10 converged them, and any other method is a single point on those. This sort of step hasn't been checked against measurements. Where 17 saddles from the same search were set against experiments, mostly for small molecules on silicon and metals, r²SCAN+rVV10's energy from the gas was off by 0.38 eV on average (70% of their mean size), and too low in 16. These checks, and any counts of repeated searches, are from calculations in our DFT code, another code. The quickest 26 of 28 steps that were searched afresh in both codes had the same sort of outcome, though in one a search found only a part of the path. Their r²SCAN+rVV10 barriers and other energies differed by a mean 0.018 eV (under 2%), and by at most 0.05 eV but for two reaction energies (0.13 and 0.28 eV), whose searches probably found different products. The other 2 weren't compared. RPBE has no dispersion term, so can put a state that dispersion binds, as it does a large adsorbed molecule, far too high. The methods' agreement is therefore also counted without it."], "members": [{"member": "HCl", "note": "No saddle was found.", "r²SCAN+rVV10": 0.0}, {"member": "HF", "note": "No saddle was found.", "r²SCAN+rVV10": 0.0}]}, {"quantity": "the reaction energy, in eV", "methods_and_checks": ["Plane-wave PAW DFT on slabs in VASP 6.6.1, with no zero-point terms. A learned potential proposed the structures, r²SCAN+rVV10 converged them, and any other method is a single point on those. This sort of step hasn't been checked against measurements. Where 17 saddles from the same search were set against experiments, mostly for small molecules on silicon and metals, r²SCAN+rVV10's energy from the gas was off by 0.38 eV on average (70% of their mean size), and too low in 16. These checks, and any counts of repeated searches, are from calculations in our DFT code, another code. The quickest 26 of 28 steps that were searched afresh in both codes had the same sort of outcome, though in one a search found only a part of the path. Their r²SCAN+rVV10 barriers and other energies differed by a mean 0.018 eV (under 2%), and by at most 0.05 eV but for two reaction energies (0.13 and 0.28 eV), whose searches probably found different products. The other 2 weren't compared. RPBE has no dispersion term, so can put a state that dispersion binds, as it does a large adsorbed molecule, far too high. The methods' agreement is therefore also counted without it."], "members": [{"member": "HCl", "note": "Its path ends as Cl (on 2 La) + H (on 1 O), with the surface's La57–O84 formed.", "r²SCAN+rVV10": -1.95, "HSE06-D3(BJ)": -2.1, "rev-vdW-DF2": -1.7, "RPBE": -1.21}, {"member": "HF", "note": "Its path ends as F (on 1 La) + H (on 1 O). It's to the lowest product found, which is at another bond or site than the path. The path's own is -1.43 eV in r²SCAN+rVV10. The lowest product also has La55–O82 formed, which its energy includes.", "r²SCAN+rVV10": -1.64, "HSE06-D3(BJ)": -1.56, "rev-vdW-DF2": -1.42, "RPBE": -1.04}], "agreement": {"margin": 0.03, "all methods but RPBE": {"on_each_member's_sign": {"agree": 2, "disagree": 0}, "on_each_pair's_order": {"agree": 1, "disagree": 0}}, "all methods": {"on_each_member's_sign": {"agree": 2, "disagree": 0}, "on_each_pair's_order": {"agree": 1, "disagree": 0}}, "HSE06-D3(BJ) against r²SCAN+rVV10": {"on_each_member's_sign": {"agree": 2, "disagree": 0}, "on_each_pair's_order": {"agree": 1, "disagree": 0}, "mean_difference": -0.035, "mean_absolute_difference_as_percent_of_the_mean_size": 6.4, "mean_absolute_difference_in_changes_between_members_as_percent_of_their_mean_size": 74.2}, "rev-vdW-DF2 against r²SCAN+rVV10": {"on_each_member's_sign": {"agree": 2, "disagree": 0}, "on_each_pair's_order": {"agree": 1, "disagree": 0}, "mean_difference": 0.235, "mean_absolute_difference_as_percent_of_the_mean_size": 13.1, "mean_absolute_difference_in_changes_between_members_as_percent_of_their_mean_size": 9.7}, "RPBE against r²SCAN+rVV10": {"on_each_member's_sign": {"agree": 2, "disagree": 0}, "on_each_pair's_order": {"agree": 1, "disagree": 0}, "mean_difference": 0.67, "mean_absolute_difference_as_percent_of_the_mean_size": 37.3, "mean_absolute_difference_in_changes_between_members_as_percent_of_their_mean_size": 45.2}}}]}